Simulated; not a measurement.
{"formula": "MgFeBr4", "space_group": "C2/m", "property": "Bader charges", "method": {"name": "r²SCAN+U+rVV10 (U = 2.5 eV on Fe), with Bader's analysis of the density", "program": "our DFT code", "known_error": "In our tests on over 100 crystals, our DFT code's and VASP's mean charges of an element differed by 0.01 e in the median, and by about 0.3 e at most, in perchlorates, where our DFT code's match a calculation with all the electrons."}, "notes": ["Sites are numbered by element in the order of the structure's list, and are given only where an element's atoms differ by 0.05 e or more.", "A Bader charge is not an oxidation state: in a salt it's usually smaller, and in an alloy it also counts how the atoms share the space.", "Our own script averages the atoms' charges, and gives any maximum of the density on a bond between two like atoms of a non-metal or metalloid to those atoms.", "The remaining notes are on the crystal's structure and ground state.", "In our tests on five chlorides and bromides, the gap in r²SCAN with a U was up to 1.5 eV too narrow.", "r²SCAN+U+rVV10 can choose the wrong magnetic order, or give one to a crystal that really has none.", "With a U, an order of the d orbitals can distort a crystal far more than it really does."], "caution": "The crystal's structure or ground state is in some doubt; see the notes after the results.", "structure": {"cell": {"a": 6.613, "b": 3.777, "c": 12.706, "beta": 100.27}, "sites": [["Mg", "2a", 0, 0, 0], ["Fe", "2d", 0, 0.5, 0.5], ["Br", "4i", 0.2059, 0, 0.6186], ["Br", "4i", 0.3744, 0, 0.1208]], "relaxed_in": "r²SCAN+U+rVV10 (U = 2.5 eV on Fe)", "starting_structure": "a calculated one, made by putting other elements into a structure from the Materials Project or the Crystallography Open Database and relaxing it with the learned potential PET-OMat"}, "values": {"mean_charges_e": {"Mg": 1.71, "Fe": 1.25, "Br": -0.74}, "charges_of_unlike_sites_e": {"Br1": -0.62, "Br2": -0.86}, "mean_basin_volumes_Å3": {"Mg": 5.8, "Fe": 11.8, "Br": 34.6}}, "ground_state": {"method": "r²SCAN+U+rVV10", "program": "our DFT code", "energy_above_hull_meV_per_atom": 1, "magnetic_order": "ferromagnetic", "kind_of_order_is_decided_in_this_method": false}, "notes_on_the_results": {"notes": ["The remaining notes are on the crystal's structure and ground state.", "The crystal's structure is within 0.1 Å of space group R-3m.", "The crystal's relaxation began in space group R-3m with 6 atoms in the primitive cell, and didn't keep that symmetry.", "The magnetic order is undecided, since the lowest states are too close to rank with confidence."]}, "run_times": {"this_property": ["Our DFT code, r²SCAN+U+rVV10 single point with Bader charges (6 atoms, 240 k-points, spin-polarised): 27 s on 16 vCPUs (Intel Xeon)."]}}